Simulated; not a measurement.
{"formula": "Y2AcIn3Te6", "space_group": "C2/m", "property": "relaxed structure and formation energy", "method": {"name": "r²SCAN+rVV10", "program": "our DFT code", "known_error": "On compounds with a large volume per atom in our tests, it missed measured formation enthalpies by 0.06 eV per atom and volumes by 1.7% on average."}, "notes": ["A learned potential took the relaxation's first steps, and DFT finished it. No distortion of lower symmetry was looked for, except any that an order of spins or orbitals brings, so the crystal may be unstable against one.", "The values with spin–orbit coupling rest on a further run, with no atom moved. All the others leave it out. In our tests on six compounds, our DFT code and VASP differed by 0.01 eV per atom on average in the coupling's effect on the formation energy.", "The hull is built from a list of measured and predicted phases of these elements, in the same method. Most of those were relaxed by a learned potential and then loosely by DFT, which in a few left the potential's cell as it was.", "In our tests the cohesive energies of 22 transition metals missed by 0.4 eV per atom on average, and a compound carries its elements' errors in proportion.", "A label such as In1 counts that element's sites, in the structure's order.", "Our list of phases has no other structure of this formula, so none was compared.", "Actinium has no stable isotope, so this crystal is radioactive."], "caution": "Some of these results are doubtful; see the notes after them.", "structure": {"cell": {"a": 7.82, "b": 13.492, "c": 8.409, "beta": 107.95}, "sites": [["Y", "4g", 0, 0.1673, 0], ["In", "2c", 0, 0, 0.5], ["In", "4h", 0, 0.3384, 0.5], ["Ac", "2b", 0, 0.5, 0], ["Te", "4i", 0.2205, 0, 0.2216], ["Te", "8j", 0.2472, 0.1765, 0.7714]], "relaxed_in": "r²SCAN+rVV10", "before_relaxation": {"source": "a calculated one from the Alexandria database", "space_group": "C2/m", "cell": {"a": 7.878, "b": 13.611, "c": 8.512, "beta": 107.94}, "sites": [["Y", "4g", 0, 0.1673, 0], ["In", "2c", 0, 0, 0.5], ["In", "4h", 0, 0.3382, 0.5], ["Ac", "2b", 0, 0.5, 0], ["Te", "4i", 0.2207, 0, 0.2199], ["Te", "8j", 0.2484, 0.1761, 0.7744]]}}, "values": {"formation_energy_eV_per_atom": -1.159, "energy_above_hull_meV_per_atom": 58, "cohesive_energy_eV_per_atom": 4.12, "band_gap_eV": 0.28, "gap_is_direct": false, "least_direct_gap_eV": 1.02, "density_g_per_cm3": 5.96, "volume_Å3_per_atom": 35.17, "magnetic_order": "none", "formation_energy_with_spin_orbit_eV_per_atom": -1.149, "band_gap_with_spin_orbit_eV": 0.23, "least_direct_gap_with_spin_orbit_eV": 0.96, "dimensions_of_bonding": 3, "is_polar": false, "nearest_neighbours_Å": {"Y–Te": 3.09, "Ac–Te": 3.28, "In–Te": 3.31}, "neighbours": {"Y": "6 Te (2 at 3.09 and 4 at 3.12 Å) [YTe₆ octahedron, angles 86 to 95°]", "In1": "6 Te (2 at 3.31 and 4 at 3.45 Å) [InTe₆ octahedron, angles 81 to 99°]", "In2": "6 Te (2 at 3.32, 2 at 3.44 and 2 at 3.45 Å) [InTe₆ octahedron, angles 81 to 101°]", "Ac": "6 Te (2 at 3.28 and 4 at 3.31 Å) [AcTe₆ octahedron, angles 87 to 93°]", "Te1": "2 Y at 3.09 Å, 1 Ac at 3.28 Å and 3 In (1 at 3.31 and 2 at 3.44 Å)", "Te2": "2 Y at 3.12 Å, 1 Ac at 3.31 Å and 3 In (1 at 3.32 and 2 at 3.45 Å)"}, "lowest_mixture_of_other_formulas": [{"formula": "YAcTe3", "space_group": "Cmcm", "share_of_atoms": 0.417, "formation_energy_eV_per_atom": -1.816, "structure_is_from": "our own calculations"}, {"formula": "In4Te3", "space_group": "Pnnm", "share_of_atoms": 0.292, "formation_energy_eV_per_atom": -0.377, "structure_is_from": "the Materials Project"}, {"formula": "Y2Te3", "space_group": "Fddd", "share_of_atoms": 0.208, "formation_energy_eV_per_atom": -1.685, "structure_is_from": "the Materials Project"}, {"formula": "In", "share_of_atoms": 0.083}], "energy_above_that_mixture_meV_per_atom": 58}, "notes_on_the_results": {"notes": ["With a gap as narrow as this crystal's, r²SCAN+rVV10 can put the wrong valley lowest, as it does in Ge.", "Through its 6 Te, Y shares edges with 3 Y, 6 In and 3 Ac, and corners with 6 In. Through its 6 Te, each In shares edges with 4 Y, 6 In and 2 Ac, and corners with 4 Y and 2 Ac. Through its 6 Te, Ac shares edges with 6 Y and 6 In, and corners with 6 In.", "The formation energy is relative to hcp Y (ferromagnetic in r²SCAN+rVV10, unlike the real metal; the moments lower that metal by about 40 meV per Y atom), fcc In, fcc Ac and trigonal Te.", "No moments survive from a start with parallel spins.", "The band gap is indirect, from the zone-boundary point k = (0, 0, 0.5) to the zone-boundary point k = (0.5, 0.5, −0.5). The least direct gap lies at a point near k = (0, 0.12, 0.5). Here k is in the reciprocal axes of the conventional cell.", "In r²SCAN+rVV10, a gap as narrow as this crystal's is often half the real one, or less."]}, "run_times": {"relaxation_and_ground_state": ["The learned potential PET-MAD, first guess at the structure, which DFT may not use (12 atoms): 15 s on 4 vCPUs (Intel Xeon).", "Our DFT code, r²SCAN+rVV10 single point, 2 runs (12 atoms): 48 s (30 k-points) and 1.8 min (3×3×3 k-mesh, spin-polarised) on 4 vCPUs (Intel Xeon).", "Our DFT code, r²SCAN+rVV10 single point (12 atoms, 128 k-points): 30 s on 16 vCPUs (Intel Xeon).", "Our DFT code, r²SCAN+rVV10 relaxation, 2 runs (12 atoms): 53 s (100 k-points, 2 steps) and 2.5 min (45 k-points, 8 steps) on 16 vCPUs (Intel Xeon).", "Our DFT code, r²SCAN+rVV10 single point with band energies, 3 runs (12 atoms, 63 k-points): from 27 s (bands at 12 k-points) to 32 s (bands at 85 k-points) on 16 vCPUs (Intel Xeon), summing to 89 s.", "Our DFT code, r²SCAN+rVV10+SOC single point with band energies (12 atoms, 30 k-points, bands at 12 k-points): 2.6 min on 16 vCPUs (Intel Xeon).", "Together these used 2.3 vCPU-hours."]}}